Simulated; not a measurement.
{"formula": "Mg2NbRh3", "space_group": "P4/mmm", "property": "Bader charges", "method": {"name": "r²SCAN, with Bader's analysis of the density", "program": "our DFT code", "known_error": "In our tests on over 100 crystals, our DFT code's and VASP's mean charges of an element differed by 0.01 e in the median, and by about 0.3 e at most, in perchlorates, where our DFT code's match a calculation with all the electrons."}, "notes": ["Sites are numbered by element in the order of the structure's list, and are given only where an element's atoms differ by 0.05 e or more.", "A Bader charge is not an oxidation state: in a salt it's usually smaller, and in an alloy it also counts how the atoms share the space.", "Our own script averages the atoms' charges, and gives any maximum of the density on a bond between two like atoms of a non-metal or metalloid to those atoms.", "Electrons between the atoms, as in an electride, count as an atom's unless the density has a maximum there."], "structure": {"cell": {"a": 3.165, "c": 9.198}, "sites": [["Mg", "2g", 0, 0, 0.3427], ["Nb", "1a", 0, 0, 0], ["Rh", "1d", 0.5, 0.5, 0.5], ["Rh", "2h", 0.5, 0.5, 0.1591]], "relaxed_in": "r²SCAN", "starting_structure": "a calculated one from the Alexandria database"}, "values": {"mean_charges_e": {"Mg": 1.58, "Nb": 1.37, "Rh": -1.51}, "charges_of_unlike_sites_e": {"Rh1": -1.79, "Rh2": -1.37}, "mean_basin_volumes_Å3": {"Mg": 5.3, "Nb": 12.8, "Rh": 22.9}}, "ground_state": {"method": "r²SCAN", "program": "our DFT code", "energy_above_hull_meV_per_atom": 48, "magnetic_order": "none"}, "notes_on_the_results": {"notes": ["The remaining notes are on the crystal's structure and ground state.", "The crystal lies 48 meV per atom above another structure of this formula, one built by analogy with a form of Mg₂Rh₃Bi, in space group P-3m1."]}, "run_times": {"this_property": ["Our DFT code, r²SCAN single point with Bader charges (6 atoms, 968 k-points): 14 s on 4 vCPUs (Intel Xeon)."]}}